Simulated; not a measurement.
{"material": "amorphous Sn₅₃Zn₃₀In₁₇ oxide", "nominal_atomic_percent": {"In": 6.5, "O": 61.76, "Sn": 20.27, "Zn": 11.47}, "how_its_cells_were_made": "The learned potential PET-MAD-S 1.6 cooled 6 melts of about 99 atoms (starting temperature 3300 to 4000 K) at 73 to 88 K/ps, with its pressure corrected to DFT's, to 45% of their starting temperature, and then to 300 K in a few ps. VASP, in r²SCAN+rVV10 without spin, then relaxed each glass's atoms and volume at 0 K. Springs kept the hot anions from pairing. So fast a quench leaves more disorder than a real glass has, and the composition may really crystallise or unmix.", "cell": "Number 6 of 6. One cell's values scatter about the glass's.", "atoms_in_the_cell": {"In": 6, "O": 60, "Sn": 20, "Zn": 11}, "structure": {"method": "A learned potential's quench, last relaxed in r²SCAN+rVV10 by our DFT code.", "cubic_cell_side_angstrom": 10.77, "positions_angstrom": {"In": [[4.76, 3.77, 5.48], [9.48, 7.72, 4.98], [4.28, 3.24, 1.54], [3.91, 6.32, 10.57], [6.54, 8.62, 9.05], [8.85, 5.13, 3.21]], "O": [[4.73, 9.77, 9.36], [3.2, 8.0, 0.72], [9.98, 5.19, 10.02], [0.75, 7.75, 5.68], [9.34, 4.08, 5.09], [4.85, 5.22, 1.33], [8.24, 1.5, 6.82], [9.12, 2.67, 10.31], [4.36, 5.29, 4.12], [2.58, 7.24, 9.18], [9.95, 0.89, 8.98], [4.02, 4.59, 9.34], [1.52, 4.71, 4.81], [6.93, 4.01, 10.14], [4.38, 2.08, 10.6], [8.48, 8.82, 2.5], [2.29, 2.59, 2.15], [7.29, 6.05, 4.22], [3.14, 6.4, 6.33], [8.14, 6.08, 1.37], [6.81, 8.71, 0.42], [3.31, 3.36, 6.82], [2.63, 8.23, 3.86], [8.18, 7.17, 9.46], [8.68, 6.56, 6.53], [8.14, 4.35, 7.84], [0.34, 2.55, 7.02], [5.77, 2.93, 8.05], [7.66, 3.57, 2.23], [10.45, 0.55, 1.53], [5.34, 8.12, 2.95], [8.02, 9.64, 7.88], [10.68, 7.85, 0.71], [5.82, 5.38, 6.71], [0.54, 2.23, 4.09], [10.3, 4.27, 1.86], [3.09, 0.92, 8.04], [6.44, 10.77, 4.06], [1.21, 10.07, 9.47], [7.54, 0.69, 1.76], [5.41, 6.82, 9.03], [8.64, 9.54, 5.18], [5.82, 8.77, 6.87], [6.72, 3.26, 5.07], [0.36, 10.55, 6.81], [4.91, 10.5, 1.69], [8.79, 1.36, 4.09], [10.29, 6.58, 3.53], [5.4, 0.62, 6.36], [0.38, 10.11, 3.89], [2.76, 9.04, 6.9], [10.6, 7.87, 8.24], [2.06, 5.63, 2.43], [7.17, 0.86, 9.8], [0.63, 5.42, 7.75], [2.82, 0.18, 4.29], [2.15, 10.27, 1.59], [9.27, 9.64, 10.41], [5.02, 2.33, 3.31], [1.76, 2.74, 9.38]], "Sn": [[5.94, 4.92, 8.7], [1.12, 1.08, 8.31], [1.62, 9.6, 5.35], [9.48, 6.16, 8.32], [7.64, 4.92, 5.88], [7.1, 10.32, 6.16], [2.66, 6.29, 4.35], [6.62, 9.59, 2.29], [7.05, 2.02, 3.36], [8.67, 7.88, 0.6], [8.9, 0.78, 0.21], [3.62, 9.07, 2.29], [1.36, 0.82, 2.84], [8.55, 4.32, 0.48], [7.69, 2.38, 8.61], [9.78, 2.16, 5.59], [3.78, 2.67, 8.74], [9.94, 9.72, 8.42], [1.67, 7.26, 7.46], [1.07, 3.91, 3.04]], "Zn": [[4.28, 10.2, 7.46], [5.72, 6.14, 2.92], [0.59, 4.12, 9.42], [2.91, 9.1, 9.77], [0.56, 9.68, 0.55], [4.62, 0.69, 4.56], [0.62, 6.73, 1.93], [4.85, 7.16, 6.8], [9.31, 10.38, 3.38], [5.32, 0.4, 10.6], [1.52, 4.04, 6.6]]}}, "density": {"method": "The volume that VASP's r²SCAN+rVV10 gave after the learned potential's quench.", "known_error": "It was 4% from the measured density (root mean square) in 45 oxide glasses and dense films.", "g_per_cm3": 6.3}, "thermal_conductivity": {"method": "Calculated by the harmonic theory of Allen and Feldman, in r²SCAN+rVV10 without spin, by our plane-wave PAW DFT code. That relaxed the cell's atoms again at its volume, to 0.003 eV/Å, and found its force constants by perturbation theory, at 500 eV and Γ. They were interpolated to 4×4×4 wavevectors, with the long-ranged forces of the Born charges. A mode's diffusivity sums its couplings to the others by the heat flux, and we gave that sum's delta function a Gaussian's standard deviation of 1 meV, which is four spacings of the lower half of the modes. The modes have Bose–Einstein statistics, and the structure is frozen at every temperature. Anharmonicity, the long free paths of sound waves, any electrons' heat and a film's interfaces are left out.", "known_error": "It usually reads low, and it failed its check on films. For about 55 bulk oxide glasses at room temperature, it gave a median 0.8 of the measured value, and 0.65 to 1.1 for eight in ten. About a quarter of those were measured as diffusivities, which we multiplied by our own heat capacities. For 19 oxide and nitride films the median was 0.8 too, but that range was 0.5 to 1.6, and it predicted the changes between one laboratory's films no better than assuming none. In–Zn and In–Ga–Zn oxides read 0.45 to 0.75, and no oxide of Hf or Zr could be checked. Other temperatures are nearly unchecked, and the cold values can be much lower still, as Si₃N₄'s was at 100 K.", "at_300_k_w_per_m_k": 0.757, "along_x_y_and_z_at_300_k_w_per_m_k": [0.75, 0.787, 0.732], "by_temperature_w_per_m_k": {"100 K": 0.424, "150 K": 0.556, "200 K": 0.647, "250 K": 0.711, "300 K": 0.757, "400 K": 0.812, "500 K": 0.842, "600 K": 0.86}}, "dielectric_response": {"method": "Perturbation theory in r²SCAN+rVV10 by our DFT code, on a shifted 2×2×2 mesh, with the ions' part from the harmonic modes at Γ. One soft mode can dominate that part in a cell.", "known_error": "These weren't themselves checked against measurements. In 356 oxide cells both constants were a median 2% above those of a method in VASP, whose static constant erred by about 25% against measured oxides. That one was 1.6 to 1.8 times too high for five of nine films with much La or Zr, and only 0.4 to 0.6 of the four highest measured constants, those of Nb₂O₅, SrTa₂O₆, LaLuO₃ and a bismuth borate.", "electronic_dielectric_constant": 4.23, "static_dielectric_constant": 14.5, "mean_born_charges_e": {"In": 3.26, "O": -2.07, "Sn": 4.02, "Zn": 2.18}}, "run_times": ["r²SCAN+rVV10 relaxation, perturbation theory with a field and Allen–Feldman sums in our DFT code (97 atoms): 606 s on 16 vCPUs (AMD EPYC)."]}